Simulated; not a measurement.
{"formula": "MgHgSe2", "space_group": "P3m1", "property": "point defect", "of": {"defect": "interstitial H"}, "method": {"name": "r²SCAN+rVV10 supercell at one k-point, searched from several starting structures in PBEsol, corrected for its size, and set against HSE06's band edges", "program": "VASP 6.6.1, with our DFT code for the band edges and the permittivity, and pydefect 0.10.1 for the correction", "known_error": "Hydrogen's levels were 0.07 eV from measured ones on average in eight semiconductors; formation energies were 0.5 eV off for Schottky and Frenkel pairs, nearly all in halides, and a like calculation of neutral oxygen vacancies was 0.8 eV off."}, "notes": ["Charges from +1 to −1 were calculated, in a supercell of 48 atoms whose images lie 11.0 Å apart. There, at one mean-value k-point, away from Γ, VASP relaxed 13 defect structures with PBEsol, and then, with r²SCAN+rVV10, the best at each charge that the defect held. A relaxation stops, often at its first step in the second functional, once it is predicted to gain under 4 meV more in the first or 8 meV in the second, and that gain is counted. One that runs out of steps may have up to 50 meV left. The size correction (after Kumagai and Oba) uses a static permittivity of 10.8 to 13.1 by axis.", "H₂ is taken as no richer than at 1000 K and 1 bar, and all else is at 0 K.", "Only its likeliest places were calculated, so a lower one may have been missed. Only the nearest neighbours are listed, so longer bonds may be left out.", "The remaining notes are on the crystal's structure and ground state.", "Without spin–orbit coupling, a narrow gap in r²SCAN+rVV10 of a compound of Sb, Te, Hg or Tl can be too wide as well as too narrow."], "caution": "Some of these results are doubtful; see the notes after them.", "structure": {"cell": {"a": 4.279, "c": 6.94}, "sites": [["Mg", "1a", 0, 0, 0], ["Hg", "1b", "1/3", "2/3", 0.4892], ["Se", "1a", 0, 0, 0.6283], ["Se", "1b", "1/3", "2/3", 0.106]], "relaxed_in": "r²SCAN+rVV10", "starting_structure": "a calculated one from the Open Quantum Materials Database"}, "values": {"host_band_gap_eV": 1.15, "stable_charges": [1, 0], "transition_levels": [{"charges": "+1/0", "above_valence_band_eV": 1.14, "below_conduction_band_eV": 0.01, "kind": "shallow donor"}], "formation_energy_with_fermi_level_at_valence_band_top_eV": {"+1": 0.57, "0": 1.71, "-1": 3.06}, "formation_energy_with_fermi_level_in_mid_gap_eV": 1.15, "growth_for_these_energies": {"favours_the_defect": "most", "chemical_potentials_from_elements_at_0_K_eV": {"H": -0.71}, "in_equilibrium_with": ["H₂ gas at 1000 K and 1 bar"]}}, "ground_state": {"method": "r²SCAN+rVV10", "program": "our DFT code", "energy_above_hull_meV_per_atom": 38, "magnetic_order": "none"}, "notes_on_the_results": {"notes": ["Aligned by the mean electrostatic potential, HSE06's valence-band top lies 0.27 eV below r²SCAN+rVV10's, and its conduction-band bottom 0.22 eV above r²SCAN+rVV10's, whose gap is 0.66 eV with the supercell's settings. These values leave out spin–orbit coupling, which narrows the ground state's gap by 0.09 eV. Unless it is said below, a deep level stays put while those edges move, so its depth changes by that edge's shift.", "The level (+1/0) is shallow: no deeper state of its electron was found by a search that began in PBEsol, and a hydrogen-like model with a calculated band mass of 0.11 free-electron masses binds it by under 0.01 eV. No negative state was found to be stable in the gap (though the crossing (+1/−1) lies only 0.10 eV inside the conduction band).", "At a charge of +1, it has 1 Se at 1.49 Å, and one Hg atom has moved 0.9 Å away from it.", "At a charge of −1 it or the atoms near it can rearrange, but the best such structure that was found misses being stable by 0.21 eV where it comes nearest: it has 3 Mg at 2.03 to 2.06 Å.", "Another form of this crystal is 3 meV per atom lower, so this one may be unstable to a distortion that this supercell can't hold."]}, "run_times": {"this_property": ["Our DFT code, r²SCAN single point, 2 runs (4 atoms): 5 s (108 k-points) and 10 s (450 k-points) on 4 vCPUs (AMD EPYC).", "Our DFT code, r²SCAN single point with band energies, 2 runs (4 atoms, 243 k-points): 5 s (bands at 4 k-points) and 13 s (bands at 173 k-points) on 4 vCPUs (AMD EPYC).", "Our DFT code, HSE06 single point (4 atoms, 196 k-points): 22 s on 16 vCPUs (AMD EPYC).", "Our DFT code, r²SCAN single point with band energies (4 atoms, 240 k-points, bands at 4 k-points): 7 s on 4 vCPUs (AMD EPYC).", "Our DFT code, r²SCAN DFPT Γ-point phonons, permittivity and Born charges with their ground state (4 atoms, 450 k-points, further k-points of its own for the field's response): 26 s on 16 vCPUs (AMD EPYC).", "pydefect, finite-size charge corrections, 14 runs: 2 to 3 s each on 4 vCPUs, summing to 30 s.", "Its runs, timed or not, include those on the perfect crystal, and any on an element, but not those behind its hull of competing phases."]}}